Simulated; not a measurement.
{"formula": "Sr3Zn3In", "space_group": "Cmcm", "property": "optical response and colour of a metal", "method": {"name": "r²SCAN", "program": "dft", "known_error": "In our tests on 21 metals, its reflectance near 633 nm missed the measured one by 4 percentage points in the median, but by 19 to 28 in copper, TiN and AuAl₂, and in an earlier test by 38 in VN."}, "notes": ["The spectrum is that of independent particles, without local fields or spin–orbit coupling. The free electrons' damping isn't calculated, but taken as 0.1 eV. The transitions between bands are smeared by 0.1 eV, and their lifetimes, which would smooth peaks and dips, are left out.", "A reflectance is a flat surface's at normal incidence, and the colour is that of its mirror reflection in daylight. They and ε are means over polarisations. The film is free-standing and has that mean ε, and the sunlight is AM1.5G. The sphere is far smaller than the wavelength, and a value for a range is a mean over photon energy.", "The lowest plasmon is taken as the first energy at which ε₁ rises through zero with an ε₂ under 2, or under 5 if that zero is sharp. The strongest peak of energy loss can lie far higher. Over 8 eV ε₁ often grazes zero, so the plasmon can be many eV wide, and another zero could have counted. Its energy hasn't been tested against measurement."], "structure": {"cell": {"a": 4.679, "b": 11.509, "c": 14.815}, "sites": [["Sr", "4c", 0, 0.0101, 0.25], ["Sr", "8f", 0, 0.2813, 0.6033], ["Zn", "4c", 0, 0.3142, 0.25], ["Zn", "8f", 0, 0.431, 0.0958], ["In", "4a", 0, 0, 0]], "relaxed_in": "r²SCAN", "starting_structure": "a calculated one from the Alexandria database"}, "values": {"unscreened_plasma_energy_of_free_electrons_eV": 2.76, "least_unscreened_plasma_energy_over_polarisations_eV": 1.83, "polarisation_of_plasmon_and_onset": "along a", "lowest_plasmon_eV": 10.31, "interband_onset_eV": null, "reflectance_percent": {"450 nm": 56, "550 nm": 61, "633 nm": 66, "650 nm": 66}, "permittivity_at_633_nm": {"ε1": -10, "ε2": 13}, "interband_ε2": {"0.5 eV": 70, "0.75 eV": 58, "1 eV": 41, "1.25 eV": 27, "1.5 eV": 24, "2 eV": 12, "3 eV": 6.5, "5 eV": 3.7}, "plasmonic_quality_−ε1/ε2_at_633_nm": 0.77, "colour_CIELAB": {"L*": 83, "a*": 2, "b*": 4, "C*": 5}, "sunlight_absorbed_by_an_opaque_piece_percent": 36, "daylight_through_a_10_nm_film_percent": 36, "width_of_hyperbolic_range_eV": 0.0, "absorption_of_a_small_sphere_in_water_um2_per_um3": {"400 to 700 nm": 28, "700 to 1350 nm": 5.0}, "mean_interband_ε2_from_800_to_2500_nm": 42}, "ground_state": {"method": "r²SCAN", "program": "dft", "energy_above_hull_meV_per_atom": 16, "magnetic_order": "none"}, "notes_on_the_results": {"notes": ["The free electrons' plasma energy is 2.76 eV (3.3 along a, 1.8 along b and 2.9 along c). The plasmon is given for light polarised along a, where the crystal conducts best. With the transitions between bands, the lowest plasmon lies at 10.31 eV, where that polarisation's ε₁ rises through zero and ε₂, with the free electrons' part, is 0.36.", "For light polarised along a, the ε₂ of the transitions between bands is already over 1 at 0.3 eV, the lowest energy that is looked at, so no onset is given. A clear window, in which it stays under 1 just above the plasmon, is looked for only where the plasmon lies under 5 eV.", "At 633 nm, by axis, ε is −7.1 + 12i along a, −10 + 14i along b and −14 + 13i along c. Depending on the polarisation, it reflects 60% along a, 65% along b and 72% along c, a contrast of 11 points by the unrounded values.", "The absorption of a small sphere of it in water has no strong, clear peak between 0.5 and 5 eV, but rises to 125 μm² per μm³ by 5 eV. The sphere's plasmon needs ε₁ near −3.5 and a small ε₂.", "From 0.3 eV, the lowest energy that is looked at, to 1.39 eV, ε₁ is negative for one polarisation and positive for another. But to count as hyperbolic it has to be larger in size than ε₂ in both, and no such range is 0.05 eV wide. Within that stretch it comes nearest at 0.44 eV, where ε is −45 + 101i along a, 23 + 51i along b and 21 + 91i along c."]}, "run_times": {"this_property": ["r²SCAN single point with independent-particle optics (14 atoms, 160 k-points, 40-point k-mesh for the optics, 220 bands, k·p interpolation between the k-points): 3.1 min on 4 vCPUs (AMD EPYC)."]}}